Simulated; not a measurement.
{"formula": "SbSBr", "space_group": "Pnma", "property": "an insulator's gap by self-consistent GW, with excitons in the screening", "method": {"name": "QSGW with the vertex, starting from the crystal as relaxed in r²SCAN+rVV10", "program": "VASP 6.6.1; our DFT code", "as_run": ["QSGW with the vertex, by VASP on top of our DFT code's G₀W₀, on the structure that r²SCAN+rVV10 relaxed in our DFT code, without spin–orbit coupling or phonons. Starting from HSE06, the levels and orbitals are iterated in both G and the screening, first plainly and then with the attraction between electrons and holes in the screening."], "by_quantity": ["band gap, least direct gap: QSGW with the vertex"], "in_general": "Quasiparticle self-consistent GW, with a vertex that adds the attraction between electrons and holes to its screening, and so removes most of plain QSGW's excess. A like method missed measured gaps by 0.3 eV on average over 101 crystals (Großmann and colleagues, 2025). Spin–orbit coupling and phonons, which both narrow gaps, are left out. Our DFT code calculates the first step and VASP the further cycles. Our own scripts extrapolate the first step in plane waves and k-points, add the cycles' change, corrected for their coarse mesh, and interpolate onto denser bands.", "caveats": ["The vertex's step is from 6 k-points, with 36 filled bands and 46 empty ones. The numerical error is about ±0.20 eV, its largest part from the vertex's bands and cycles."]}, "notes": ["QSGW with the vertex, by VASP on top of our DFT code's G₀W₀, on the structure that r²SCAN+rVV10 relaxed in our DFT code, without spin–orbit coupling or phonons. Starting from HSE06, the levels and orbitals are iterated in both G and the screening, first plainly and then with the attraction between electrons and holes in the screening.", "The attraction between electrons and holes makes the electrons screen more strongly, and that is what narrows the gap."], "structure": {"cell": {"a": 8.332, "b": 3.948, "c": 9.774}, "sites": [["Sb", "4c", 0.1199, 0.25, 0.1331], ["S", "4c", 0.339, 0.25, 0.4531], ["Br", "4c", 0.0129, 0.25, 0.6762]], "relaxed_in": "r²SCAN+rVV10", "starting_structure": "a measured one from the Crystallography Open Database"}, "values": {"band_gap_by_QSGW_with_the_vertex_in_eV": 2.77, "least_direct_gap_by_QSGW_with_the_vertex_in_eV": 2.97}, "notes_on_the_results": {"notes": ["Band gap by QSGW with the vertex: 2.77 eV, indirect, from a point near k = (0, 0.22, 0) to a point near k = (0.25, 0, 0.33). The least direct gap is 2.97 eV, at a point near k = (0.17, 0, 0.33). Here k is in the reciprocal axes of the conventional cell.", "Between the two edge states HSE06 gives a gap of 2.39 eV, one step of GW from it gives 2.80, QSGW gives 2.98 and QSGW with the vertex gives 2.77.", "Spin–orbit coupling narrows r²SCAN's gap by 0.09 eV, which isn't included."], "on_the_method": {"uncertainty_of_the_calculation": {"band gap": "0.2 eV"}}}, "run_times": {"this_calculation": ["Our DFT code, G₀W₀@HSE06 quasiparticle energies with their ground state (12 atoms, 8 k-points, 786 bands, 100 eV screening cutoff): 1.9 min on 4 vCPUs (Intel Xeon).", "Our DFT code, G₀W₀@HSE06 quasiparticle energies with their ground state (12 atoms, 20 k-points, 786 bands, 100 eV screening cutoff): 53 s on 16 vCPUs (Intel Xeon).", "Our DFT code, G₀W₀@r²SCAN quasiparticle energies with their ground state, 3 runs (12 atoms, 2 k-points): from 27 s (786 bands, 100 eV screening cutoff) to 95 s (1,635 bands, 165 eV screening cutoff) on 4 vCPUs (Intel Xeon), summing to 2.9 min.", "Our DFT code, G₀W₀@r²SCAN quasiparticle energies with their ground state (12 atoms, 2 k-points, 3,148 bands, 260 eV screening cutoff): 49 s on 16 vCPUs (Intel Xeon).", "Our DFT code, r²SCAN+rVV10 single point with band energies, 2 runs (12 atoms, 36 k-points): 4 s (bands at 2 k-points) and 17 s (bands at 8 k-points) on 4 vCPUs.", "Our DFT code, r²SCAN single point, 2 runs (12 atoms): 10 s (36 k-points) and 26 s (126 k-points) on 4 vCPUs (Intel Xeon).", "Our DFT code, r²SCAN single point with band energies (12 atoms, 36 k-points, bands at 69 k-points): 9 s on 16 vCPUs (Intel Xeon).", "Our DFT code, r²SCAN single point with band energies, 3 runs (12 atoms, 36 k-points): from 14 s (bands at 7 k-points) to 26 s (bands at 33 k-points) on 4 vCPUs (Intel Xeon), summing to 55 s.", "Our DFT code, r²SCAN+SOC single point with band energies (12 atoms, 36 k-points, with a search for the band edges over many further k-points): 11 s on 16 vCPUs (Intel Xeon)."]}}